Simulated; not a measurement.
{"formula": "PdCuAuGa", "space_group": "Pmmm", "property": "relaxed structure and formation energy", "method": {"name": "r²SCAN", "program": "dft", "known_error": "On alloys and other crystals with few anions or none in our tests, it missed measured formation enthalpies by 0.05 eV per atom and volumes by 1.5% on average. Its competing phases and elements may have used any of our builds. Put on one zero, their energies agreed within 0.13 meV per atom in nine of ten, but about one magnetic run in fifty ended in another state."}, "notes": ["A learned potential took the relaxation's first steps, and DFT finished it. No distortion of lower symmetry was looked for, except any that an order of spins or orbitals brings, so the crystal may be unstable against one.", "The values with spin–orbit coupling rest on a further run, with no atom moved. All the others leave it out.", "The hull is built from a list of measured and predicted phases of these elements, in the same method. Most of those were relaxed by a learned potential and then loosely by DFT, which in a few left the potential's cell as it was.", "In our tests the cohesive energies of 22 transition metals missed by 0.4 eV per atom on average, and a compound carries its elements' errors in proportion.", "The states at the Fermi level are averaged over about 0.1 eV.", "The formation energy is relative to fcc Pd (ferromagnetic in r²SCAN, unlike the real metal; the moments lower that metal by about 10 meV per Pd atom), fcc Cu, fcc Au and α-Ga.", "Our list of phases has no other structure of this formula, so none was compared."], "structure": {"cell": {"a": 3.638, "b": 3.912, "c": 4.092}, "sites": [["Pd", "1a", 0, 0, 0], ["Cu", "1d", 0.5, 0, 0.5], ["Au", "1g", 0, 0.5, 0.5], ["Ga", "1f", 0.5, 0.5, 0]], "relaxed_in": "r²SCAN", "before_relaxation": {"source": "a calculated one from the Alexandria database", "space_group": "Pmmm", "cell": {"a": 3.66, "b": 3.978, "c": 4.155}, "sites": [["Pd", "1a", 0, 0, 0], ["Cu", "1d", 0.5, 0, 0.5], ["Au", "1g", 0, 0.5, 0.5], ["Ga", "1f", 0.5, 0.5, 0]]}}, "values": {"formation_energy_eV_per_atom": -0.287, "energy_above_hull_meV_per_atom": 69, "cohesive_energy_eV_per_atom": 3.85, "band_gap_eV": 0.0, "states_at_fermi_level_per_eV_per_atom": 0.43, "unenhanced_sommerfeld_coefficient_mJ_per_K2_per_mol_of_atoms": 1.01, "density_g_per_cm3": 12.45, "volume_Å3_per_atom": 14.56, "magnetic_order": "none", "formation_energy_with_spin_orbit_eV_per_atom": -0.295, "band_gap_with_spin_orbit_eV": 0.0, "states_at_fermi_level_with_spin_orbit_per_eV_per_atom": 0.44, "dimensions_of_bonding": 3, "is_polar": false, "nearest_neighbours_Å": {"Cu–Au": 2.67, "Pd–Ga": 2.67}, "neighbours": {"Pd": "4 Ga at 2.67 Å, 4 Cu at 2.74 Å and 4 Au at 2.83 Å [cuboctahedron]", "Cu": "4 Au at 2.67 Å, 4 Pd at 2.74 Å and 4 Ga at 2.83 Å [cuboctahedron]", "Au": "4 Cu at 2.67 Å, 4 Ga at 2.74 Å and 4 Pd at 2.83 Å [cuboctahedron]", "Ga": "4 Pd at 2.67 Å, 4 Au at 2.74 Å and 4 Cu at 2.83 Å [cuboctahedron]"}, "shortest_distances_of_other_pairs_Å": {"Pd–Pd": 3.64, "Cu–Cu": 3.64, "Au–Au": 3.64, "Ga–Ga": 3.64}, "lowest_mixture_of_other_formulas": [{"formula": "CuAu", "space_group": "P4/mmm", "share_of_atoms": 0.5, "formation_energy_eV_per_atom": -0.055, "structure_is_from": "the Materials Project"}, {"formula": "PdGa", "space_group": "P2_13", "share_of_atoms": 0.5, "formation_energy_eV_per_atom": -0.656, "structure_is_from": "the Materials Project"}], "energy_above_that_mixture_meV_per_atom": 69}, "notes_on_the_results": {"notes": ["No lower state came from starting with parallel or opposed spins."]}, "run_times": {"relaxation_and_ground_state": ["The learned potential PET-MAD, first guess at the structure, which DFT may not use (4 atoms): 14 s on 4 vCPUs (AMD EPYC).", "r²SCAN single point, 12 runs: from 5 s (4 atoms, 560 k-points, light settings) to 19 s (8 atoms, 294 k-points, spin-polarised, light settings) on 4 vCPUs (AMD EPYC), summing to 2.2 min.", "r²SCAN relaxation (4 atoms, 640 k-points, 6 steps): 16 s on 4 vCPUs (AMD EPYC).", "r²SCAN relaxation (4 atoms, 3,432 k-points, 8 steps): 18 s on 16 vCPUs (AMD EPYC).", "r²SCAN single point with band energies (4 atoms, 720 k-points, bands at 576 k-points): 11 s on 4 vCPUs (AMD EPYC).", "r²SCAN single point with density of states (4 atoms, 2,662 k-points): 23 s on 4 vCPUs (AMD EPYC).", "r²SCAN+SOC single point with density of states (4 atoms, 2,662 k-points): 28 s on 16 vCPUs (AMD EPYC).", "Together these used 25 vCPU-minutes."]}}